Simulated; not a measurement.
{"formula": "Y4Ir3Ga16", "space_group": "P4/mmm", "property": "electric field gradients and quadrupole couplings", "method": {"name": "r²SCAN", "program": "dft", "known_error": "These runs use's own PAW data, which differ from the ground state's."}, "notes": ["The gradients are for atoms at rest. Vzz is the tensor's principal value of largest size. A coupling is the size of eQVzz/h, for the isotope's tabulated quadrupole moment Q (Stone, IAEA, INDC(NDS)-0833, 2021). A site's number counts its element's sites in the structure's order.", "Spin–orbit coupling is left out, which can move the gradients at and beside Ir. In our tests it moved some heavy elements' by next to nothing, and Bi's in Bi₂Se₃ by over half."], "caution": "Some of these results are doubtful; see the notes after them.", "values": {"sites": {"Y": {"Vzz_1e21_V_per_m2": 2.38, "asymmetry": 0.77}, "Ir1": {"Vzz_1e21_V_per_m2": -9.4, "asymmetry": 0.0, "Vzz_axis": "along c (towards a neighbouring Ga)", "isotope": "191Ir", "quadrupole_coupling_size_MHz": 185, "highest_NQR_line_MHz": 92.7}, "Ir2": {"Vzz_1e21_V_per_m2": -6.06, "asymmetry": 0.22, "Vzz_axis": "at right angles to c", "isotope": "191Ir", "quadrupole_coupling_size_MHz": 120, "highest_NQR_line_MHz": 60.3}, "Ga1": {"Vzz_1e21_V_per_m2": -4.97, "asymmetry": 0.0, "isotope": "69Ga", "quadrupole_coupling_size_MHz": 20.6, "highest_NQR_line_MHz": 10.3}, "Ga2": {"Vzz_1e21_V_per_m2": 5.63, "asymmetry": 0.0, "isotope": "69Ga", "quadrupole_coupling_size_MHz": 23.3, "highest_NQR_line_MHz": 11.6}, "Ga3": {"Vzz_1e21_V_per_m2": 4.89, "asymmetry": 0.26, "isotope": "69Ga", "quadrupole_coupling_size_MHz": 20.2, "highest_NQR_line_MHz": 10.2}, "Ga4": {"Vzz_1e21_V_per_m2": 14.8, "asymmetry": 0.42, "isotope": "69Ga", "quadrupole_coupling_size_MHz": 61.2, "highest_NQR_line_MHz": 31.5}}}, "structure": {"cell": {"a": 6.109, "c": 11.118}, "sites": [["Y", "4i", 0, 0.5, 0.1947], ["Ir", "1a", 0, 0, 0], ["Ir", "2e", 0, 0.5, 0.5], ["Ga", "2g", 0, 0, 0.2252], ["Ga", "2h", 0.5, 0.5, 0.1946], ["Ga", "4j", 0.2889, 0.2889, 0], ["Ga", "8r", 0.2481, 0.2481, 0.3804]], "relaxed_in": "r²SCAN", "starting_structure": "a guess, made by putting other elements into another crystal's structure, and relaxing or resizing it with learned potentials"}, "ground_state": {"method": "r²SCAN", "program": "dft", "energy_above_hull_meV_per_atom": 0, "magnetic_order": "none"}, "notes_on_the_results": {"notes": ["By Löwdin's projections in the DFT code, Ir1's d orbitals hold 8.09 electrons, and dxy + dx²−y² − (dxz + dyz)/2 − dz² is −0.03, with z along the axis of Vzz; Ir2's d orbitals hold 8.10 electrons, and dxy + dx²−y² − (dxz + dyz)/2 − dz² is +0.01, with z along the axis of Vzz. These counts move charge from anions to cations, so they compare only between sites with like neighbours, and to about 0.03 electron. A positive imbalance makes Vzz more positive, but uneven p orbitals, which aren't counted, often outweigh it.", "The gradient at Ir1 and Ir2 is less sure than the known error says.", "At Y, Ga1, Ga2, Ga3 and Ga4, a coarser mesh of k-points may change the gradient by up to a quarter, or by 0.04 × 10²¹ V/m² where it is small."]}, "run_times": {"this_property": ["r²SCAN single point with electric field gradients (23 atoms, 486 k-points): 4.9 min on 4 vCPUs (Intel Xeon).", "r²SCAN single point with electric field gradients on a coarser k-mesh as a check (23 atoms, 192 k-points): 42 s on 4 vCPUs (Intel Xeon).", "r²SCAN single point (23 atoms, 192 k-points): 38 s on 16 vCPUs (Intel Xeon).", "Together these used 33 vCPU-minutes."]}}